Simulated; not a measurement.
{"formula": "CsMnBr3", "space_group": "P6_3/mmc", "property": "the elastic constants, and the bulk, shear and Young's moduli", "method": {"name": "small strains, starting from the crystal as relaxed in PBE+D3", "program": "our DFT code", "run_in": "PBE+D3", "as_run": ["Our DFT code strained the relaxed crystal, in PBE+D3."], "in_general": "The cell is strained slightly along each independent direction, its atoms are relaxed, and the elastic constants are read from the stresses, in the ground state's own method and magnetic order. The moduli are Hill's means for a dense polycrystal at 0 K. They say how a perfect crystal gives at first, and nothing of when it yields or breaks. Our DFT code, VASP or ABINIT gives the forces and stresses, and our own scripts fit the constants to them. Outside our DFT code they also relax the atoms, and they correct VASP's stress for its cutoff."}, "notes": ["Our DFT code strained the relaxed crystal, in PBE+D3."], "values": {"bulk_modulus_in_GPa": 15, "shear_modulus_in_GPa": 7, "Young's_modulus_in_GPa": 19}, "structure": {"cell": {"a": 7.62, "c": 6.381}, "sites": [["Cs", "2c", "1/3", "2/3", 0.25], ["Mn", "2a", 0, 0, 0], ["Br", "6h", 0.8377, 0.6754, 0.25]], "relaxed_in": "PBE+D3", "starting_structure": "a measured one from the Crystallography Open Database"}, "notes_on_the_results": {"notes": ["Elastic constants in GPa (atoms relaxed under strains of about 1%, x along a and y in the plane of a and b, averaged over magnetic domains): C₁₁ = 27.5, C₁₂ = 9.8, C₁₃ = 6.2, C₃₃ = 39.4, C₄₄ = 4.2.", "A polycrystal, by Hill's mean: bulk modulus 15.4 GPa, shear modulus 7.4 GPa, Young's modulus 19.1 GPa, Poisson's ratio 0.29."]}, "run_times": {"this_calculation": ["Our DFT code, PBE+D3 relaxation in a fixed cell for the elastic constants, 7 runs (20 atoms, 36 k-points, spin-polarised): from 13 s (1 step) to 95 s (4 steps) on 16 vCPUs, summing to 4.9 min."]}}